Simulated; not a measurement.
{"formula": "Ca2PdF6", "space_group": "Cmce", "property": "electronic permittivity and Born charges", "method": {"name": "HSE06 perturbation theory, with the ions held, on the structure from r²SCAN", "program": "dft", "known_error": "In our tests of HSE06 on 19 crystals without moments, the electronic permittivity was typically 2% from the measured one, and at worst 35% too low."}, "notes": ["The indices and the reflectance, at normal incidence, hold well below the gap and above the vibrations, and the polarisability is by Clausius and Mossotti's relation. A single permittivity is a mean over directions, and the single index and the reflectance follow from the mean electronic permittivity. The principal indices are listed lowest first, and the birefringence is their spread.", "Tensors have x along a and y in the plane of a and b, and a Born tensor is that of the atom at its site's listed position, with a row for each direction of the field. An element's sites are numbered in the structure's order.", "The structure's stability wasn't tested in HSE06.", "The remaining notes are on the crystal's structure and ground state.", "In our tests on compounds of Rh, Ir, Pd, Pt or Au with oxygen or a halogen, the gap in r²SCAN was typically 30 to 50% narrower than HSE06's, which may itself be too wide."], "values": {"electronic_permittivity": 2.38, "refractive_index": 1.54, "principal_refractive_indices": [1.529, 1.531, 1.571], "birefringence": 0.041, "reflectance_below_the_gap": 0.046, "electronic_polarisability_Å3_per_formula_unit": 9.12, "electronic_permittivity_tensor": [[2.47, 0, 0], [0, 2.34, 0], [0, 0, 2.34]], "born_charges_e": [{"site": "Ca", "mean": 2.47, "tensor": [[2.57, 0, 0], [0, 2.42, 0.17], [0, -0.11, 2.43]]}, {"site": "Pd", "mean": 1.83, "tensor": [[2.28, 0, 0], [0, 1.6, -0.65], [0, -0.65, 1.61]]}, {"site": "F1", "mean": -1.24, "tensor": [[-1.35, 0, 0.05], [0, -1.18, 0], [0.1, 0, -1.18]]}, {"site": "F2", "mean": -1.08, "tensor": [[-1.18, -0.33, 0.34], [-0.36, -1.02, 0.13], [0.36, 0.12, -1.03]]}]}, "structure": {"cell": {"a": 16.101, "b": 5.49, "c": 5.481}, "sites": [["Ca", "8d", 0.3332, 0, 0], ["Pd", "4a", 0, 0, 0], ["F", "8e", 0.25, 0.2357, 0.25], ["F", "16g", 0.0902, 0.1743, 0.8245]], "relaxed_in": "r²SCAN", "starting_structure": "a guess, made by putting other elements into another crystal's structure, and relaxing or resizing it with learned potentials"}, "ground_state": {"method": "r²SCAN", "program": "dft", "energy_above_hull_meV_per_atom": 10, "magnetic_order": "none"}, "run_times": {"this_property": ["HSE06 single point (18 atoms, 24 k-points): 13 s on 16 vCPUs (AMD EPYC).", "HSE06 DFPT permittivity and Born charges with their ground state (18 atoms, 24 k-points, further k-points of its own for the field's response): 69 s on 16 vCPUs (AMD EPYC).", "Together these used 22 vCPU-minutes."]}}